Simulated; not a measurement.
{"formula": "Zr5TiIr6", "space_group": "C2/m", "property": "electric field gradients and quadrupole couplings", "method": {"name": "r²SCAN", "program": "dft", "known_error": "These runs use's own PAW data, which differ from the ground state's."}, "notes": ["The gradients are for atoms at rest. Vzz is the tensor's principal value of largest size. A coupling is the size of eQVzz/h, for the isotope's tabulated quadrupole moment Q (Stone, IAEA, INDC(NDS)-0833, 2021). A site's number counts its element's sites in the structure's order.", "Spin–orbit coupling is left out, which can move the gradients at and beside Ir. In our tests it moved some heavy elements' by next to nothing, and Bi's in Bi₂Se₃ by over half."], "caution": "Some of these results are doubtful; see the notes after them.", "values": {"sites": {"Zr1": {"Vzz_1e21_V_per_m2": -3.79, "asymmetry": 0.47, "isotope": "91Zr", "quadrupole_coupling_size_MHz": 16.1, "highest_NQR_line_MHz": 4.66}, "Zr2": {"Vzz_1e21_V_per_m2": 2.27, "asymmetry": 0.47, "isotope": "91Zr", "quadrupole_coupling_size_MHz": 9.68, "highest_NQR_line_MHz": 2.79}, "Zr3": {"Vzz_1e21_V_per_m2": -3.32, "asymmetry": 0.83, "isotope": "91Zr", "quadrupole_coupling_size_MHz": 14.1, "highest_NQR_line_MHz": 3.84}, "Ti": {"Vzz_1e21_V_per_m2": 1.07, "asymmetry": 0.78, "isotope": "49Ti", "quadrupole_coupling_size_MHz": 6.37, "highest_NQR_line_MHz": 1.28}, "Ir1": {"Vzz_1e21_V_per_m2": 18.9, "asymmetry": 0.18, "Vzz_axis": "along c", "isotope": "191Ir", "quadrupole_coupling_size_MHz": 373, "highest_NQR_line_MHz": 187}, "Ir2": {"Vzz_1e21_V_per_m2": 18.4, "asymmetry": 0.21, "Vzz_axis": "at 58° to its shortest bond (to Ti)", "isotope": "191Ir", "quadrupole_coupling_size_MHz": 363, "highest_NQR_line_MHz": 183}, "Ir3": {"Vzz_1e21_V_per_m2": -17.6, "asymmetry": 0.43, "Vzz_axis": "at 90° to its shortest bond (to Ti)", "isotope": "191Ir", "quadrupole_coupling_size_MHz": 348, "highest_NQR_line_MHz": 179}}}, "structure": {"cell": {"a": 15.381, "b": 4.389, "c": 6.446, "beta": 102.08}, "sites": [["Zr", "2a", 0, 0, 0], ["Zr", "4i", 0.3261, 0, 0.4133], ["Zr", "4i", 0.3245, 0, 0.912], ["Ti", "2c", 0, 0, 0.5], ["Ir", "4i", 0.1413, 0, 0.3257], ["Ir", "4i", 0.1418, 0, 0.8159], ["Ir", "4i", 0.4998, 0, 0.2645]], "relaxed_in": "r²SCAN", "starting_structure": "a guess, made by putting other elements into another crystal's structure, and relaxing or resizing it with learned potentials"}, "ground_state": {"method": "r²SCAN", "program": "dft", "energy_above_hull_meV_per_atom": 4, "magnetic_order": "none"}, "notes_on_the_results": {"notes": ["By Löwdin's projections in the DFT code, Ir1's d orbitals hold 8.02 electrons, and dxy + dx²−y² − (dxz + dyz)/2 − dz² is +0.01, with z along the axis of Vzz; Ir2's d orbitals hold 8.02 electrons, and dxy + dx²−y² − (dxz + dyz)/2 − dz² is 0.00, with z along the axis of Vzz; Ir3's d orbitals hold 8.03 electrons, and dxy + dx²−y² − (dxz + dyz)/2 − dz² is −0.07, with z along the axis of Vzz. These counts move charge from anions to cations, so they compare only between sites with like neighbours, and to about 0.03 electron. A positive imbalance makes Vzz more positive, but uneven p orbitals, which aren't counted, often outweigh it.", "The gradient at Ir1, Ir2 and Ir3 is less sure than the known error says.", "At Zr1, Zr2, Zr3 and Ti, a coarser mesh of k-points may change the gradient by up to a quarter, or by 0.04 × 10²¹ V/m² where it is small.", "Where the asymmetry is near 1, Vzz's sign and axis say little."]}, "run_times": {"this_property": ["r²SCAN single point with electric field gradients (12 atoms, 1,024 k-points): 43 s on 16 vCPUs (Intel Xeon).", "r²SCAN single point with electric field gradients on a coarser k-mesh as a check (12 atoms, 540 k-points): 87 s on 4 vCPUs (Intel Xeon).", "r²SCAN single point (12 atoms, 540 k-points): 30 s on 16 vCPUs (AMD EPYC).", "Together these used 25 vCPU-minutes."]}}